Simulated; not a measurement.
{"step": "NH3* → NH2* + H*", "covered_by": "(EtCp)*, 3 in the cell, or 1.7 a nm²", "abbreviations": {"EtCp": "ethylcyclopentadienyl, C7H9"}, "face": "Rh(211)", "about": "Part of a network of reactions for the thermal atomic layer deposition of Rh on itself. The slab was cut from the crystal at rev-vdW-DF2's lattice (a = 3.811 Å), and is 8.4 Å thick, with its lowest 50% of atoms held. It has (111) terraces three atoms wide, between (100) steps. In rev-vdW-DF2's tests of this slab with Cl, CO and an adatom, a finer k-mesh than the energies' moved an energy of adsorption by up to 0.02 eV (1.3%), a wider cell (where the site was the same) by 0.006 eV (0.4%), and more held layers by 0.03 eV (1.7%), where the percentages are of those energies' mean size. The clean slab has no moment in rev-vdW-DF2, but r²SCAN+rVV10 has a magnetic state that is 2 meV an atom lower, which isn't used.", "method": "Plane-wave PAW DFT in our DFT code. rev-vdW-DF2 made the structures and vibrations, from starts that learned potentials proposed, and r²SCAN+rVV10, optB88-vdW and RPBE are single points on those structures. optB88-vdW is close kin to rev-vdW-DF2, so their agreement shows little. RPBE has no dispersion, so it binds large fragments too weakly, to the slab and to each other. A star marks what is adsorbed. Energies are electronic, with no zero-point energy unless they say so. PET-MAD ran with D3 dispersion. The slab is Rh120, with its lowest 60 atoms held, in a cell of 1.78 nm² by 25 Å, with a dipole correction. Its k-mesh is 2×2 shifted for structures and 2×2 shifted for energies, which are extrapolated from a Gaussian smearing of 0.2 eV. Each energy had a search for lower electronic states. rev-vdW-DF2's also tested for a magnet, and the other methods have spin only where it found one. In a bond or a structure the slab's atoms are marked (s) and the layer's (l), and z is from the slab's highest atom under the layer alone. Atoms count as bonded within 1.22 times the sum of their covalent radii plus 0.1 Å, and hollows of different stacking aren't told apart. Wavenumbers are with the slab held still, so by the reduced mass the stretch of a bond to one of its atoms is too low, by up to about half where that atom is much the lighter. The layer is held still too, so the stretch of a heavy atom's bond to one of its light atoms can be several times too low. The layer's copies are spectators, and whatever the equation names is added to them. Every structure has that same count, which stay whole on the slab but are arranged anew, and its energy is taken against the layer alone, as its own search arranged it, which needn't be the lowest way. What is added can squeeze the spectators into the rest of a small cell, which can cost more than on a wide face at this coverage. Only a metal atom that is added, bare or in a complex, may bond to spectators, and not if one of its ligands is their like. Any other bond to one counts as another species, and so as another step. Whether such a layer would form, or last at a process's temperature, isn't tested here. Each reactant and product is at its lowest found, in a cell of its own with the whole layer.", "the_layer_alone_in_rev-vdW-DF2": {"copies_by_their_bonds": {"C to 1 Rh (×5)": 3}}, "search": "The learned potential PET-MAD began 18 scans and 40 guesses with the bonds half made, tried tops in 112 further arrangements of the spectators, and refined the lowest. DFT tried 3 of its lowest paths, and a lower one may exist. Moves between sites, of the spectators too, are taken to be faster than the step.", "known_errors": ["Against 15 barriers of small molecules on Ru, Rh, Ir and NiAl, derived from measurements (three are those of functionals that match molecular beams, one of them RPBE), the mean absolute error was 0.41 eV (46% of the mean size) in rev-vdW-DF2, 0.50 (55%) in r²SCAN+rVV10, 0.35 (39%) in optB88-vdW and 0.16 (18%) in RPBE. On average rev-vdW-DF2 put the 7 from the gas 0.56 eV (77%) too low, the 5 splittings on the surface 0.29 eV (31%) too low and the 3 recombinations 0.28 eV (22%) too high. In rev-vdW-DF2, 29 differences between them of over 0.2 eV (0.87 on average) were 58% off, and 86% had the right sign. So rev-vdW-DF2 missed our pass mark (0.2 eV and 25%, with differences under 50% off and 85% right in sign). RPBE met it. Trends between faces are barely tested. No measured case had a halogen, a precursor or a large ligand, or was on Mo or a silicide.", "That check is of clean faces. Among spectators only two values were checked, water's binding among O on Ru and CO's barrier to burning among O on Rh (with 0.44 of a layer, against the measured 0.5), and the mean absolute error was 0.18 eV (20% of the mean size) in rev-vdW-DF2, 0.33 (37%) in r²SCAN+rVV10, 0.18 (21%) in optB88-vdW and 0.27 (30%) in RPBE. These are too few for a pass.", "A lower arrangement may exist. A fragment that is no step's reactant has seldom had such a start.", "Of 161 random states and tops on covered faces, a search twice as long from another seed found one lower by over 0.1 eV for 29 (18%), by 1.12 eV at most, and only a higher one for 25. It found one for 1 of the 2 that had none.", "In 14 random cases with no spin in the narrower cells, VASP's r²SCAN+rVV10 gave the saddles' heights over their two ends within 0.008 eV of this program's on average (1.0% of their mean size), and 0.04 eV at worst."], "outcome": "The top is a saddle that was converged on DFT's forces, with a negative curvature along its mode. DFT relaxations from its two sides gave the structures before and after it. Those could stop at 0.05 eV/Å, so either may be a shelf and no true minimum.", "top_above_the_reactants_eV": {"covered": {"rev-vdW-DF2": 0.94, "r²SCAN+rVV10": 0.93, "optB88-vdW": 1.01, "RPBE": 1.12, "range": "0.19 eV, 19% of their mean size (0.08 eV without RPBE)"}, "clean": {"rev-vdW-DF2": 0.86, "r²SCAN+rVV10": 0.86, "optB88-vdW": 0.91, "RPBE": 0.97}}, "top_above_the_free_molecule_eV": {"covered": {"rev-vdW-DF2": -0.04, "r²SCAN+rVV10": -0.17, "optB88-vdW": 0.02, "RPBE": 0.69, "range": "0.86 eV, 374% of their mean size (0.19 eV without RPBE)", "signs": "differ, but only by RPBE's"}, "clean": {"rev-vdW-DF2": -0.34, "r²SCAN+rVV10": -0.47, "optB88-vdW": -0.29, "RPBE": 0.26}}, "top_above_the_products_eV": {"covered": {"rev-vdW-DF2": 1.36, "r²SCAN+rVV10": 1.43, "optB88-vdW": 1.39, "RPBE": 1.45, "range": "0.09 eV, 6% of their mean size (0.07 eV without RPBE)"}, "clean": {"rev-vdW-DF2": 1.21, "r²SCAN+rVV10": 1.29, "optB88-vdW": 1.23, "RPBE": 1.21}}, "reaction_energy_eV": {"covered": {"rev-vdW-DF2": -0.42, "r²SCAN+rVV10": -0.51, "optB88-vdW": -0.37, "RPBE": -0.33, "range": "0.18 eV, 44% of their mean size (0.14 eV without RPBE)", "signs": "agree"}, "clean": {"rev-vdW-DF2": -0.35, "r²SCAN+rVV10": -0.43, "optB88-vdW": -0.32, "RPBE": -0.24}}, "rise_of_the_top_from_the_clean_face_eV": {"rev-vdW-DF2": 0.3, "r²SCAN+rVV10": 0.3, "optB88-vdW": 0.32, "RPBE": 0.43, "range": "0.13 eV, 39% of their mean size (0.02 eV without RPBE)", "signs": "agree"}, "rates": {"about": "By transition-state theory, at kT/h over the highest in free energy of the top and the two sides, with no tunnelling, diffusion or count of equivalent paths. Where two fragments meet, a constant is per site, and is to be multiplied by both coverages. The adsorbate's atoms vibrate harmonically on a rigid slab, with imaginary modes and those under 50 cm⁻¹ raised to that, which understates the entropy of what is loosely bound. They leave out the layer's own vibrations and the entropy of its arrangements.", "°C": [200, 300, 400], "forward": {"rev-vdW-DF2_zero_point_change_to_the_top_eV": -0.2, "rev-vdW-DF2_prefactor_over_the_top_at_300_°C_per_s": "8.2e+11", "log10_rate_constant_per_s": {"rev-vdW-DF2": [4.0, 5.4, 6.4], "r²SCAN+rVV10": [4.1, 5.5, 6.5], "optB88-vdW": [3.2, 4.7, 5.8], "RPBE": [2.1, 3.8, 5.1], "range": [2.0, 1.7, 1.4], "range_without_RPBE": [0.9, 0.8, 0.7]}}, "backward": {"rev-vdW-DF2_zero_point_change_to_the_top_eV": -0.06, "rev-vdW-DF2_prefactor_over_the_top_at_300_°C_per_s": "9.1e+12", "log10_rate_constant_per_s": {"rev-vdW-DF2": [-0.9, 1.6, 3.3], "r²SCAN+rVV10": [-1.7, 0.9, 2.7], "optB88-vdW": [-1.2, 1.3, 3.1], "RPBE": [-1.9, 0.8, 2.6], "range": [1.0, 0.8, 0.7], "range_without_RPBE": [0.8, 0.7, 0.6]}}, "from_the_gas": {"about": "Of an ideal gas that is trapped at every collision, and then either leaves or takes this step, on 15 sites a nm². It assumes a free way to where the path begins, which may be a ready hole in the layer, so the real chance may be orders of magnitude lower.", "collisions_per_site_and_s_at_10_Pa": [20000.0, 18000.0, 16000.0], "log10_chance_per_collision_if_the_way_in_is_free": {"rev-vdW-DF2": [-1.6, -1.8, -1.9], "r²SCAN+rVV10": [-0.4, -0.8, -1.0], "optB88-vdW": [-2.3, -2.4, -2.4], "RPBE": [-9.4, -8.2, -7.4], "range": [9.0, 7.4, 6.4], "range_without_RPBE": [1.9, 1.6, 1.4]}}}, "in_rev-vdW-DF2": {"apart": {"NH3*": "N to 1 Rh", "H*": "H to 2 Rh", "NH2*": "N to 2 Rh"}, "along_the_path": {"before": {"eV_against_the_top_on_the_structures_mesh": -0.93, "parting_N1–H3_Å": 1.02, "bonded": "N to 1 Rh"}, "top": {"eV_against_the_top_on_the_structures_mesh": 0.0, "parting_N1–H3_Å": 1.4, "bonded": "N to 2 Rh; H to 1 Rh"}, "after": {"eV_against_the_top_on_the_structures_mesh": -1.19, "parting_N1–H3_Å": 2.73, "bonded": "N to 2 Rh; H to 2 Rh"}}, "at_the_top": {"bonds_to_the_slab_Å": {"N1–Rh(s)": [2.11, 2.26], "H3–Rh(s)": [1.78]}, "own_bonds_Å": {"N1–H2": 1.03, "N1–H4": 1.03}, "bader_charge_e": -0.1, "bader_charges_e": {"N1": -1.0, "H2": 0.37, "H3": 0.15, "H4": 0.38}, "work_function_eV": {"the_layer_alone": 3.95, "with_it": 3.79}, "wavenumbers_cm-1": "1240i 141 214 348 413 577 768 988 1334 1483 3245 3380", "to_the_nearest_spectators_Å": ["H3–H(l) 2.83", "H4–H(l) 3.92", "N1–H(l) 4.18"], "structure_Å": "N1 0.00 0.00 1.26; H2 -0.22 -0.26 2.23; H3 0.70 -0.93 0.49; H4 0.85 0.58 1.24; Rh(s) -1.36 1.00 -0.01; Rh(s) -0.83 -1.68 -0.01; H(l) 2.88 -2.13 1.84; H(l) 1.21 4.46 1.59; H(l) -1.13 3.79 2.62"}}, "notes": ["Some of the clean face's values are from a cell of another width."], "doubts": ["The barrier to getting through the layer from the gas has no estimate here, and may be what limits this step."], "run_times": ["a search for a fragment's layers with the learned potential PET-MAD (280 atoms): 9,642 s on 16 vCPUs (AMD EPYC).", "anneals by molecular dynamics, and relaxations with a learned potential, and not DFT (168 atoms): 119 s on one shared H100.", "relaxations with a learned potential, and not DFT (168 atoms): 2 s on one shared H100.", "rev-vdW-DF2 relaxation of a slab in our DFT code, 4 runs (168 atoms): 383 to 603 s each on 16 vCPUs (AMD EPYC).", "rev-vdW-DF2 single point on a slab in our DFT code, with a search for lower electronic states, 4 runs (168 to 172 atoms): 90 to 1,201 s each on 16 vCPUs (AMD EPYC, Intel Xeon).", "a search for a fragment's poses with the learned potential PET-MAD (124 atoms): 209 s on 16 vCPUs (Intel Xeon).", "a search for a step's saddles with the learned potential PET-MAD, 2 runs (124 to 172 atoms): 1,199 to 2,505 s each on 16 vCPUs (AMD EPYC, Intel Xeon).", "a search for a fragment's poses among spectators with the learned potential PET-MAD (172 atoms): 913 s on 16 vCPUs (Intel Xeon).", "rev-vdW-DF2 search for a saddle and its ends in our DFT code, with the learned potential PET-MAD choosing the steps (172 atoms): 2,603 s on 16 vCPUs (AMD EPYC).", "r²SCAN+rVV10 single point on a slab in our DFT code, with a search for lower electronic states, 2 runs (168 to 172 atoms): 410 to 432 s each on 16 vCPUs (AMD EPYC, Intel Xeon).", "optB88-vdW single point on a slab in our DFT code, with a search for lower electronic states, 2 runs (168 to 172 atoms): 128 to 137 s each on 16 vCPUs (Intel Xeon).", "RPBE single point on a slab in our DFT code, with a search for lower electronic states, 2 runs (168 to 172 atoms): 71 to 163 s each on 16 vCPUs (AMD EPYC, Intel Xeon).", "rev-vdW-DF2 force constants of an adsorbate by finite differences in our DFT code (172 atoms): 1,763 s on 16 vCPUs (AMD EPYC)."]}